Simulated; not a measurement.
{"formula": "CsTb2Ag3Te5", "space_group": "Cmcm", "property": "electric field gradients and quadrupole couplings", "method": {"name": "r²SCAN+rVV10", "program": "our DFT code", "known_error": "In our tests on 74 crystals, 83 quadrupole couplings of various elements lay typically 10% from the measured ones, and within 25% four times in five, though small ones can be far off."}, "notes": ["The gradients are for atoms at rest. Vzz is the tensor's principal value of largest size. A coupling is the size of eQVzz/h, for the isotope's tabulated quadrupole moment Q (Stone, IAEA, INDC(NDS)-0833, 2021). A site's number counts its element's sites in the structure's order.", "Spin–orbit coupling is left out, which can move the gradients at and beside Te. In our tests it moved some heavy elements' by next to nothing, and Bi's in Bi₂Se₃ by over half.", "Any hyperfine field from the 4f moments of Tb is left out.", "The remaining notes are on the crystal's structure and ground state.", "Tb is calculated as trivalent, with its 4f electrons held in the core, so their moment and levels are left out. Its PAW file is pslibrary's, regenerated with an added f projector that was set by agreement with VASP.", "r²SCAN+rVV10 puts Cu's and Ag's filled d levels too high, so such a compound's gap is typically 0.6 to 1.1 eV too narrow, and can close.", "With spin–orbit coupling a gap in r²SCAN+rVV10 is usually too narrow, so it needn't be nearer the real one than the gap without.", "The ground state's values with spin–orbit coupling are our DFT code's without it, plus the changes that VASP finds in r²SCAN, since our DFT code can't add it with our PAW files that hold 4f electrons in the core."], "caution": "Some of these results are doubtful; see the notes after them.", "values": {"sites": {"Cs": {"Vzz_1e21_V_per_m2": 4.03, "asymmetry": 0.39, "Vzz_axis": "along a", "isotope": "133Cs", "quadrupole_coupling_size_MHz": 0.334, "highest_NQR_line_MHz": 0.071}, "Ag1": {"Vzz_1e21_V_per_m2": -6.48, "asymmetry": 0.45}, "Ag2": {"Vzz_1e21_V_per_m2": 0.49, "asymmetry": 0.03}, "Tb": {"Vzz_1e21_V_per_m2": null}, "Te1": {"Vzz_1e21_V_per_m2": 9.79, "asymmetry": 0.95}, "Te2": {"Vzz_1e21_V_per_m2": -17.1, "asymmetry": 0.58}, "Te3": {"Vzz_1e21_V_per_m2": 26.6, "asymmetry": 0.25}}}, "structure": {"cell": {"a": 4.534, "b": 16.192, "c": 18.521}, "sites": [["Cs", "4c", 0, 0.0571, 0.25], ["Ag", "4c", 0, 0.3406, 0.25], ["Ag", "8f", 0, 0.4171, 0.5324], ["Tb", "8f", 0, 0.1921, 0.5941], ["Te", "4c", 0, 0.7436, 0.25], ["Te", "8f", 0, 0.1759, 0.0719], ["Te", "8f", 0, 0.4366, 0.1196]], "relaxed_in": "r²SCAN+rVV10", "starting_structure": "a measured one from the Crystallography Open Database"}, "ground_state": {"method": "r²SCAN+rVV10", "program": "our DFT code", "energy_above_hull_meV_per_atom": 0, "magnetic_order_without_4f_moments": "none"}, "notes_on_the_results": {"notes": ["In 10²¹ V/m², Vzz comes out as −4.9 (asymmetry 0.34) at Tb. That isn't given as a value, since the 4f electrons are frozen as a round shell, which leaves out their own gradient.", "Where the asymmetry is near 1, Vzz's sign and axis say little.", "The remaining notes are on the crystal's structure and ground state.", "The ground state's band edges weren't searched for again with spin–orbit coupling, so its gap with that may be too wide."]}, "run_times": {"this_property": ["Our DFT code, r²SCAN+rVV10 single point with electric field gradients (22 atoms, 54 k-points): 25 s on 16 vCPUs (AMD EPYC)."]}}